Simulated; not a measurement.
{"formula": "Y3Rh2IrIn3", "space_group": "P-62m", "property": "electric field gradients and quadrupole couplings", "method": {"name": "r²SCAN", "program": "dft", "known_error": "These runs use's own PAW data, which differ from the ground state's."}, "notes": ["The gradients are for atoms at rest. Vzz is the tensor's principal value of largest size. A coupling is the size of eQVzz/h, for the isotope's tabulated quadrupole moment Q (Stone, IAEA, INDC(NDS)-0833, 2021).", "Spin–orbit coupling is left out, which can move the gradients at and beside Ir and In. In our tests it moved some heavy elements' by next to nothing, and Bi's in Bi₂Se₃ by over half."], "caution": "Some of these results are doubtful; see the notes after them.", "values": {"sites": {"Y": {"Vzz_1e21_V_per_m2": 1.52, "asymmetry": 0.88}, "Rh": {"Vzz_1e21_V_per_m2": 10.8, "asymmetry": 0.0}, "Ir": {"Vzz_1e21_V_per_m2": 15.7, "asymmetry": 0.0, "Vzz_axis": "along c", "isotope": "191Ir", "quadrupole_coupling_size_MHz": 311, "highest_NQR_line_MHz": 155}, "In": {"Vzz_1e21_V_per_m2": 2.97, "asymmetry": 0.93, "isotope": "115In", "quadrupole_coupling_size_MHz": 55.4, "highest_NQR_line_MHz": 8.55}}}, "structure": {"cell": {"a": 7.463, "c": 3.964}, "sites": [["Y", "3f", 0.4041, 0, 0], ["Rh", "2d", "1/3", "2/3", 0.5], ["Ir", "1a", 0, 0, 0], ["In", "3g", 0.7427, 0, 0.5]], "relaxed_in": "r²SCAN", "starting_structure": "a calculated one from the Open Quantum Materials Database"}, "ground_state": {"method": "r²SCAN", "program": "dft", "energy_above_hull_meV_per_atom": 21, "magnetic_order": "none"}, "notes_on_the_results": {"notes": ["By Löwdin's projections in the DFT code, Ir's d orbitals hold 8.22 electrons, and dxy + dx²−y² − (dxz + dyz)/2 − dz² is +0.07, with z along the axis of Vzz. These counts move charge from anions to cations, so they compare only between sites with like neighbours, and to about 0.03 electron. A positive imbalance makes Vzz more positive, but uneven p orbitals, which aren't counted, often outweigh it.", "The gradient at Ir is less sure than the known error says.", "At Y, Rh and In, a coarser mesh of k-points may change the gradient by up to a quarter, or by 0.04 × 10²¹ V/m² where it is small.", "Where the asymmetry is near 1, Vzz's sign and axis say little."]}, "run_times": {"this_property": ["r²SCAN single point with electric field gradients (9 atoms, 2,541 k-points): 3.4 min on 4 vCPUs (Intel Xeon).", "r²SCAN single point with electric field gradients on a coarser k-mesh as a check (9 atoms, 1,296 k-points): 73 s on 4 vCPUs (Intel Xeon).", "r²SCAN single point (9 atoms, 588 k-points): 40 s on 4 vCPUs (AMD EPYC).", "Together these used 21 vCPU-minutes."]}}